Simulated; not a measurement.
{"formula": "K4Mg3H10", "space_group": "I4/mmm", "property": "elastic stiffness", "method": {"name": "r²SCAN, from the stresses under strains of about 1% with the atoms relaxed, at 0 K", "program": "dft", "known_error": "In our tests of r²SCAN on semiconductors and insulators without moments, the bulk modulus was typically 6% from the measured one (167 crystals), and the shear modulus 4%, mostly too high (57)."}, "notes": ["The constants are the independent ones, in Voigt's notation, with x along a and y in the plane of a and b.", "The first three moduli are a polycrystal's, as Hill's means of Reuss's and Voigt's bounds, and they give the sound speeds and the Debye temperature. The hydrostatic bulk modulus is a single crystal's, in the limit of zero pressure. The minimum conductivity is Cahill's estimate of what vibrations alone would carry in the same solid fully disordered, at high temperature, and isn't the crystal's.", "An elastically stable crystal can still have unstable vibrations.", "The remaining notes are on the crystal's structure and ground state.", "The gap in r²SCAN is typically 20 to 30% too narrow, by our tests."], "structure": {"cell": {"a": 3.999, "c": 29.49}, "sites": [["K", "4e", 0, 0, 0.2987], ["K", "4e", 0, 0, 0.4326], ["Mg", "2a", 0, 0, 0], ["Mg", "4e", 0, 0, 0.1356], ["H", "4c", 0, 0.5, 0], ["H", "4e", 0, 0, 0.0677], ["H", "4e", 0, 0, 0.2032], ["H", "8g", 0, 0.5, 0.1352]], "relaxed_in": "r²SCAN", "starting_structure": "a calculated one from the Alexandria database"}, "values": {"bulk_modulus_GPa": 30.4, "shear_modulus_GPa": 25.0, "young_modulus_GPa": 58.8, "poisson_ratio": 0.18, "elastically_stable": true, "elastic_constants_GPa": {"C11": 62.4, "C12": 16.9, "C13": 15.0, "C33": 55.5, "C44": 23.0, "C66": 36.9}, "density_g_per_cm3": 1.69, "hydrostatic_bulk_modulus_GPa": 30.3, "bulk_modulus_bounds_GPa": [30.3, 30.5], "shear_modulus_bounds_GPa": [24.5, 25.5], "universal_anisotropy_index": 0.21, "bulk_over_shear_modulus": 1.22, "young_moduli_along_x_y_z_GPa": [55.5, 55.5, 49.8], "linear_compressibilities_along_x_y_z_per_TPa": [10.3, 10.3, 12.5], "longitudinal_sound_speed_km_per_s": 6.15, "transverse_sound_speed_km_per_s": 3.85, "mean_sound_speed_km_per_s": 4.24, "debye_temperature_K": 525, "minimum_lattice_thermal_conductivity_W_per_m_K": 1.3}, "ground_state": {"method": "r²SCAN", "program": "dft", "energy_above_hull_meV_per_atom": 0, "magnetic_order": "none"}, "run_times": {"this_property": ["r²SCAN relaxation in a fixed cell for the elastic constants, 2 runs (17 atoms, 81 k-points): 5 s (3 steps) and 9 s (4 steps) on 16 vCPUs (AMD EPYC).", "r²SCAN relaxation in a fixed cell for the elastic constants, 3 runs (17 atoms, 81 k-points): from 11 s (4 steps) to 17 s (3 steps) on 4 vCPUs (Intel Xeon), summing to 45 s.", "Together these used 6.7 vCPU-minutes."]}}